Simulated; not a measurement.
{"formula": "Pd6GeBi", "space_group": "P4/mmm", "property": "Bader charges", "method": {"name": "r²SCAN, with Bader's analysis of the density", "program": "our DFT code", "known_error": "In our tests on over 100 crystals, our DFT code's and VASP's mean charges of an element differed by 0.01 e in the median, and by about 0.3 e at most, in perchlorates, where our DFT code's match a calculation with all the electrons."}, "notes": ["Sites are numbered by element in the order of the structure's list, and are given only where an element's atoms differ by 0.05 e or more.", "A Bader charge is not an oxidation state: in a salt it's usually smaller, and in an alloy it also counts how the atoms share the space.", "Our own script averages the atoms' charges, and gives any maximum of the density on a bond between two like atoms of a non-metal or metalloid to those atoms.", "Electrons between the atoms, as in an electride, count as an atom's unless the density has a maximum there.", "The values leave out spin–orbit coupling."], "values": {"mean_charges_e": {"Pd": -0.19, "Ge": 0.48, "Bi": 0.67}, "charges_of_unlike_sites_e": {"Pd1": -0.13, "Pd2": -0.24, "Pd3": -0.2}, "mean_basin_volumes_Å3": {"Pd": 16.0, "Ge": 13.7, "Bi": 18.8}}, "structure": {"cell": {"a": 4.029, "c": 7.905}, "sites": [["Pd", "1a", 0, 0, 0], ["Pd", "1b", 0, 0, 0.5], ["Pd", "4i", 0, 0.5, 0.2319], ["Ge", "1c", 0.5, 0.5, 0], ["Bi", "1d", 0.5, 0.5, 0.5]], "relaxed_in": "r²SCAN", "starting_structure": "a calculated one from the Alexandria database"}, "ground_state": {"method": "r²SCAN", "program": "our DFT code", "energy_above_hull_meV_per_atom": 61, "magnetic_order": "none"}, "run_times": {"this_property": ["Our DFT code, r²SCAN single point with Bader charges (8 atoms, 648 k-points): 23 s on 4 vCPUs (AMD EPYC)."]}}